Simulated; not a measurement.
{"formula": "Mg2InSn3", "space_group": "Cmmm", "property": "Mössbauer parameters", "of": {"nucleus": "119Sn"}, "method": {"name": "r²SCAN", "program": "dft", "known_error": "In our tests its isomer shifts missed 27 measured ones by 0.12 mm/s on average, and its splittings were typically a quarter off, and too large for tin(II)."}, "notes": ["The parameters are for atoms at rest. Velocities are for the γ ray of 23.87 keV. The splitting has the sign of eQVzz, for the excited level's tabulated quadrupole moment Q of −132 mb (Stone, IAEA, INDC(NDS)-0833, 2021). A site's number counts its element's sites in the structure's order.", "The isomer shift is against CaSnO₃ or SnO₂, from the density at the nucleus by a straight line that is fitted to the measured shifts of 27 sites. How well it ranks similar crystals hasn't been tested.", "Spin–orbit coupling is left out, which can move the gradients at and beside In and Sn. In our tests it moved some heavy elements' by next to nothing, and Bi's in Bi₂Se₃ by over half.", "The remaining notes are on the crystal's structure and ground state.", "r²SCAN puts grey tin, the reference for Sn, about 0.1 eV per atom too far below white tin, the metal (against the real difference in Mehl et al., arXiv:2010.07168). So a metal's formation energy can be about 0.1 eV too high for each Sn atom, as our fit to measured intermetallics also finds, with a wide scatter. That changes its energy above the hull only where elemental Sn is a competing phase."], "values": {"sites": {"Sn1": {"isomer_shift_mm_per_s": 2.67, "quadrupole_splitting_mm_per_s": 0.47, "Vzz_1e21_V_per_m2": -5.65, "asymmetry": 0.04, "Vzz_axis": "along c"}, "Sn2": {"isomer_shift_mm_per_s": 2.53, "quadrupole_splitting_mm_per_s": -1.05, "Vzz_1e21_V_per_m2": 12.1, "asymmetry": 0.55, "Vzz_axis": "along b"}}, "mean_isomer_shift_mm_per_s": 2.58}, "structure": {"cell": {"a": 4.445, "b": 15.258, "c": 4.359}, "sites": [["Mg", "4i", 0, 0.3342, 0], ["In", "2a", 0, 0, 0], ["Sn", "2c", 0.5, 0, 0.5], ["Sn", "4j", 0, 0.1744, 0.5]], "relaxed_in": "r²SCAN", "starting_structure": "a calculated one from the Alexandria database"}, "ground_state": {"method": "r²SCAN", "program": "dft", "energy_above_hull_meV_per_atom": 129, "magnetic_order": "none"}, "notes_on_the_results": {"notes": ["By Löwdin's projections, Sn1's valence shell holds 1.60 s and 2.68 p electrons, of which the p orbital along the axis of Vzz holds 0.95 electrons, and the two across it 0.87 each on average; Sn2's valence shell holds 1.71 s and 3.07 p electrons, of which the p orbital along the axis of Vzz holds 0.84 electrons, and the two across it 1.12 each on average. These counts move charge from anions to cations, so they compare only between sites with like neighbours, and to about 0.03 electron. In our tests such counts followed large changes of a gradient, but not always those of about 10%. In a few test crystals an s electron was worth about +3.6 mm/s of shift, and a p electron −0.4."]}, "run_times": {"this_property": ["r²SCAN single point with electric field gradients, 2 runs (6 atoms): 12 s (1,350 k-points) and 18 s (2,688 k-points) on 16 vCPUs (Intel Xeon).", "r²SCAN single point (6 atoms, 576 k-points): 28 s on 4 vCPUs (Intel Xeon).", "Together these used 9.9 vCPU-minutes."]}}